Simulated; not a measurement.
{"formula": "InTaVO6", "space_group": "C2/c", "property": "orbital make-up of the electronic states", "method": {"name": "r²SCAN+U (U = 1 eV on V), with Löwdin's projections of the states", "program": "our DFT code", "known_error": "In our tests on eleven compounds of Cr to Ni, VASP's U, which acts on other orbitals than our DFT code's, gave the d states 1 to 9 points more of the valence edge, in one made the lowest empty state another band's, and moved the d states' centre up by up to 0.4 eV and the anion's p down by up to 0.6 in the five where those were compared, while another choice of orbitals often changes a share by 10 to 60% of itself."}, "notes": ["Our DFT code projects the states on free atoms' orbitals, made orthogonal by Löwdin's method, and our own script averages over energy, so counts and shares are approximate.", "A shell's centre is the mean energy of the middle 80% of its filled states, over all its element's atoms, and its marks are the means around their 10% and 90% points. Its count includes its share of the bonds, so a formally empty shell has one too.", "What a shell has below the lowest energy that is counted, as in the 2s bands of N, O and F, is left out, so its count can be short.", "Energies are from the valence-band top, and states are counted down to −12 eV, or −17 for In 5s. A shell may have gaps between its marks, so its centre is a mean and needn't be a level. Weight in a distant band can pull a mark far out, and the centre too.", "The U lowers the filled states of the shell that it acts on and raises the empty ones, so these figures depend on its size.", "The shares of the highest filled and the lowest empty state are means over any states that are degenerate with them. Those within 0.3 eV can differ, since a flatter band nearby can outweigh that state.", "The rest of the states lies in shells that aren't named, such as most elements' outer s, or in no orbital, as between the atoms. Most metals' empty p shells aren't projected on, so their neighbours' counts and shares take in part of that weight.", "These states are calculated without spin–orbit coupling, which would split In 5p and Ta 5d.", "The remaining notes are on the crystal's structure and ground state.", "r²SCAN+U can choose the wrong magnetic order, or give one to a crystal that really has none.", "A U can give moments to a compound with one d electron that really has none, as it does the metal SrVO₃, and VO₂, whose ions really pair.", "With a U, an order of the d orbitals can distort a crystal far more than it really does."], "caution": "The crystal's structure or ground state is in some doubt; see the notes after the results.", "values": {"filled_shells": {"In 5s": {"electrons_per_atom": 0.5, "centre_eV": -6.4, "lower_mark_eV": -7.2, "upper_mark_eV": -3.6}, "In 5p": {"electrons_per_atom": 0.7, "centre_eV": -4.98, "lower_mark_eV": -6.1, "upper_mark_eV": -2.7}, "Ta 5d": {"electrons_per_atom": 2.3, "centre_eV": -4.94, "lower_mark_eV": -6.4, "upper_mark_eV": -2.8}, "V 3d": {"electrons_per_atom": 2.9, "centre_eV": -3.55, "lower_mark_eV": -5.9, "upper_mark_eV": -0.1}, "O 2p": {"electrons_per_atom": 4.9, "centre_eV": -3.63, "lower_mark_eV": -5.9, "upper_mark_eV": -1.8}}, "shares_within_0.3_eV_of_the_valence_band_top_percent": {"V 3d": 64, "O 2p": 31, "Ta 5d": 2, "In 5p": 1, "In 5s": 1, "the rest": 2}, "shares_within_0.3_eV_of_the_conduction_band_bottom_percent": {"V 3d": 73, "O 2p": 17, "In 5s": 3, "Ta 5d": 3, "In 5p": 1, "the rest": 2}, "shares_of_the_highest_filled_state_percent": {"V 3d": 62, "O 2p": 34, "In 5s": 1, "Ta 5d": 1, "the rest": 2}, "shares_of_the_lowest_empty_state_percent": {"V 3d": 73, "O 2p": 13, "In 5s": 6, "Ta 5d": 3, "In 5p": 2, "the rest": 3}, "other_spins_edge_below_the_valence_band_top_eV": 1.31, "other_spins_edge_above_the_conduction_band_bottom_eV": 0.62, "top_and_bottom_have_opposite_spins": false}, "structure": {"cell": {"a": 5.05, "b": 8.907, "c": 9.199, "beta": 90.53}, "sites": [["In", "4a", 0, 0, 0], ["Ta", "4e", 0, 0.3387, 0.25], ["V", "4e", 0, 0.6657, 0.25], ["O", "8f", 0.1472, 0.4976, 0.6336], ["O", "8f", 0.1728, 0.1757, 0.6338], ["O", "8f", 0.1885, 0.1759, 0.1384]], "relaxed_in": "r²SCAN+U (U = 1 eV on V)", "starting_structure": "a calculated one from the Alexandria database"}, "ground_state": {"method": "r²SCAN+U", "program": "our DFT code", "energy_above_hull_meV_per_atom": 55, "magnetic_order": "ferromagnetic"}, "notes_on_the_results": {"notes": ["The remaining notes are on the crystal's structure and ground state.", "The crystal's relaxation began in space group P-31c with 18 atoms in the primitive cell, and didn't keep that symmetry.", "The electrons with a U may settle in several states, and this is the lowest that a search found in this cell."]}, "run_times": {"this_property": ["Our DFT code, r²SCAN+U single point with density of states (18 atoms, 108 k-points, 1,014-point k-mesh for the density of states, spin-polarised): 1.7 min on 16 vCPUs (Intel Xeon)."]}}